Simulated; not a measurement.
{"formula": "BaWO4", "space_group": "P2_1/c", "property": "point defect", "of": {"defect": "interstitial Ba"}, "method": {"name": "r²SCAN supercell at one k-point, searched from several starting structures in PBEsol, relaxed in VASP, given its energies by single points in our DFT code, corrected for its size, and set against HSE06's band edges", "program": "VASP 6.6.1 for the supercells' structures, with our DFT code for their energies, our DFT code for the band edges and the permittivity, and pydefect 0.10.1 for the correction", "known_error": "This sort of defect wasn't checked systematically, but donors' levels deeper than 0.1 eV were 0.4 eV from measured ones on average, and anion vacancies' 0.6 eV; formation energies were 0.5 eV off for Schottky and Frenkel pairs, nearly all in halides, and a like calculation of neutral oxygen vacancies was 0.8 eV off. All those tests but the oxygen vacancies' had VASP's energies for the supercells, and not our DFT code's. The cells weren't relaxed again in our DFT code, which would usually change the energies only slightly. A capture's relaxation and emission peak are more sensitive to that."}, "notes": ["Charges from +2 to −2 were calculated, in a supercell of 96 atoms whose images lie 10.4 Å apart. There, at one mean-value k-point, away from Γ, VASP relaxed eleven defect structures with PBEsol, and then, with r²SCAN, the best at each charge that the defect held. A relaxation stops, often at its first step in the second functional, once it is predicted to gain under 4 meV more in the first or 8 meV in the second, and that gain is counted. One that runs out of steps may have up to 50 meV left. The size correction (after Kumagai and Oba) uses a static permittivity of 13.5 to 18.4 by axis.", "Only its likeliest places were calculated, so a lower one may have been missed. Only the nearest neighbours are listed, so longer bonds may be left out. In such a compound of W, HSE06's gap may be too wide as well as too narrow, and the levels' depths err with it. The edges' error also passes into the formation energies of charged states, and of those with a shallow or localised carrier.", "The remaining notes are on the crystal's structure and ground state.", "A real form can lie above another if it is made at high pressure or temperature. DFT can also misrank two forms, as r²SCAN puts rutile above anatase, and hcp Co above bcc.", "In a wide-gap oxide of Ti, V, Nb, Ta, Mo or W, the gap in r²SCAN is typically 0 to 15% below the measured edge of absorption, by our tests."], "caution": "Some of these results are doubtful; see the notes after them.", "values": {"host_band_gap_eV": 5.13, "stable_charges": [2, 1, 0], "further_charges_may_be_stable": true, "transition_levels": [{"charges": "+2/+1", "above_valence_band_eV": 3.86, "below_conduction_band_eV": 1.27, "kind": "electron localised at the defect"}, {"charges": "+1/0", "above_valence_band_eV": null, "below_conduction_band_eV": null}], "formation_energy_with_fermi_level_at_valence_band_top_eV": {"+2": -3.44, "+1": 0.42, "0": null}, "formation_energy_with_fermi_level_in_mid_gap_eV": 1.7, "growth_for_these_energies": {"favours_the_defect": "most", "chemical_potentials_from_elements_at_0_K_eV": {"Ba": -3.35}, "in_equilibrium_with": ["elemental W", "solid Ba₃W₂O₉ from the Materials Project"]}, "opposite_growth": {"chemical_potentials_from_elements_at_0_K_eV": {"Ba": -6.69}, "in_equilibrium_with": ["O₂ gas at 1000 K and 1 bar", "solid WO₃ from the Materials Project"], "adds_to_formation_energy_eV": 3.34}, "unpaired_electrons": {"+2": 0, "+1": 1}, "capture_of_a_carrier": {"charge_before": 1, "captures": "hole", "zero_phonon_line_eV": 3.86, "relaxation_energy_eV": 0.92, "mean_phonon_energy_meV": 78, "huang_rhys_factor": 11.8, "classical_barrier_to_nonradiative_capture_eV": 2.35, "emission_peak_if_radiative_eV": 2.94, "emission_width_at_300_K_eV": 0.66}}, "structure": {"cell": {"a": 7.513, "b": 7.168, "c": 14.758, "beta": 116.23}, "sites": [["Ba", "4e", -0.0002, 0.1539, 0.1574], ["Ba", "4e", 0.4969, 0.5633, 0.8536], ["W", "4e", 0.0112, 0.1563, 0.4186], ["W", "4e", 0.4269, 0.5546, 0.5838], ["O", "4e", 0.1237, 0.0736, 0.5746], ["O", "4e", 0.1437, 0.7515, 0.7056], ["O", "4e", 0.1606, 0.1358, 0.974], ["O", "4e", 0.1779, 0.0232, 0.3875], ["O", "4e", 0.2235, 0.7264, 0.5465], ["O", "4e", 0.3797, 0.0856, 0.1718], ["O", "4e", 0.374, 0.1885, 0.83], ["O", "4e", 0.4223, 0.635, 0.4464]], "relaxed_in": "r²SCAN", "starting_structure": "a calculated one from the Materials Project"}, "ground_state": {"method": "r²SCAN", "program": "our DFT code", "energy_above_hull_meV_per_atom": 35, "magnetic_order": "none"}, "notes_on_the_results": {"notes": ["Aligned by the mean electrostatic potential, HSE06's valence-band top lies 0.71 eV below r²SCAN's, and its conduction-band bottom 0.41 eV above r²SCAN's, whose gap is 4.02 eV with the supercell's settings. These values leave out spin–orbit coupling, which narrows the ground state's gap by 0.06 eV. Unless it is said below, a deep level stays put while those edges move, so its depth changes by that edge's shift.", "The formation energies and levels are from single points in our DFT code with r²SCAN, at the same k-point, on the structures that VASP relaxed: the perfect cell's and the defect's at charges of +2, +1, 0, −1 and −2, and also as the trapped electron distorts it. The elements' energies are our DFT code's too, as the chemical potentials are. The structures, the spins, the orbitals that decide which states count, the band masses and the relaxation that follows a capture are VASP's. So are r²SCAN's own gap and band edges above, and the energy by which the perfect crystal traps a carrier, which therefore compares only roughly with the energies here.", "At the level (+2/+1) the electron is localised on a single W (one with 6 O neighbours). Its energy is taken from the orbital that it fills, in the distorted cell with that orbital empty, since r²SCAN would spread it out, and moves with the conduction-band bottom from r²SCAN to HSE06. The level (+1/0) isn't given: a further electron may well be held like the one before it, but this method can't show how deeply. It isn't known whether the defect can turn negative.", "At a charge of +2, it has 9 O at 2.48 to 3.02 Å, and one O atom has moved 1.4 Å away from it. At a charge of +1 the defect has the localised electron. 61% of its orbital is on one W, with 6% on one O nearby. The W's 6 bonds to O, of 1.79 to 2.10 Å, lengthen by between 0.02 and 0.06 Å.", "From its element at 0 K, whatever else that would form, it costs 3.35 eV less.", "At a charge of +1 the defect can capture a hole from the valence-band top, which frees 3.86 eV. The atoms then move, by 3.3 amu^½ Å in mass-weighted distance, and give 0.92 eV to phonons, so the emission peaks at 2.94 eV. Of that relaxation, 0.27 eV is the correction for the cell's size, mostly for the ions' polarisation beyond it. The motion and its forces are only those within the cell. By the forces that set off that motion, the phonons' mean energy is 78 meV, and so the Huang–Rhys factor is 12. That makes the band 0.63 eV wide at half its height in the cold, and 0.66 eV at 300 K. The two states' parabolas cross 2.4 eV up, which is the classical barrier to capture without light. Any error in HSE06's gap passes into these energies. Stiff modes rule the phonons' mean energy, so the Huang–Rhys factor is a lower bound. The hole is taken from its band's edge, though by this method it first traps itself in this crystal, by 0.72 eV, which would lower the zero-phonon line by as much. In our tests in GaN, this method's emission peaks were 0.15 to 0.9 eV too low.", "These further numbers aren't settled. States at a charge of 0, −1 and −2 aren't counted, since this method can't put a further, loosely held electron on the same footing as the trapped first one. If they are counted, then by r²SCAN's own states, at +2, +1, 0, −1 and −2, without the trapped one, (+1/−1) lies 0.24 eV below the conduction-band bottom, the metastable (+1/0) lies 0.11 eV below the conduction-band bottom and (−1/−2) lies 0.11 eV below the conduction-band bottom. A carrier in a wide orbital is counted from its band edge there, and moves with it from r²SCAN to HSE06. The energy of so spread an electron depends on the cell. At its one k-point, the perfect crystal's lowest empty level lies 0.00 eV above the conduction-band bottom.", "By this method an electron also traps itself in the perfect crystal, by 0.61 eV, so no more than the rest of its depth binds it to the defect.", "These numbers aren't settled, and are only for information. With the Fermi level at the valence-band top, the formation energy came out at 5.41 eV or less at a charge of 0. A bound isn't a run's energy, but that of the next charge with a weakly bound carrier added.", "O₂ is taken as no richer than at 1000 K and 1 bar, and all else is at 0 K. With the Fermi level less than 1.72 eV above the valence-band top its energy is below zero, so it would form until it had pushed the Fermi level back.", "The remaining notes are on the crystal's structure and ground state.", "The crystal lies 35 meV per atom above another structure of this formula, one from the Materials Project in space group I4_1/a."]}, "run_times": {"this_property": ["Our DFT code, r²SCAN single point (48 atoms, 18 k-points): 12 s on 16 vCPUs (AMD EPYC).", "Our DFT code, r²SCAN single point, 7 runs (1 k-point): from 46 s (97 atoms, charged cell) to 6.2 min (97 atoms) on 4 vCPUs (Intel Xeon), summing to 15 min.", "Our DFT code, HSE06 single point with band energies (48 atoms, 8 k-points, bands at 1 k-point): 2.3 min on 32 vCPUs (AMD EPYC).", "Our DFT code, r²SCAN single point with band energies (48 atoms, 32 k-points, bands at 4 k-points): 16 s on 16 vCPUs (AMD EPYC).", "Our DFT code, r²SCAN single point with band energies (48 atoms, 32 k-points, bands at 12 k-points): 70 s on 4 vCPUs (Intel Xeon).", "Our DFT code, r²SCAN DFPT Γ-point phonons, permittivity and Born charges with their ground state (48 atoms, 18 k-points, further k-points of its own for the field's response): 4.6 min on 16 vCPUs (AMD EPYC).", "pydefect, finite-size charge corrections, 21 runs: 2 to 7 s each on 4 vCPUs, summing to 75 s.", "Its runs, timed or not, include those on the perfect crystal, and any on an element, but not those behind its hull of competing phases."]}}